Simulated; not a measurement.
{"property": "binding energies and charge levels of a defect pair", "host": "zinc-blende ZnSe", "formula": "ZnSe", "space_group": "F-43m", "defect": "Cl on a site of Se next to a vacancy of Zn", "symbol": "Cl_Se–v_Zn", "method": "The defects' values and the gaps are calculated by DFT, and not measured. The main ones are the hybrid HSE06's, with r²SCAN's beside them where those were obtained. The program is the DFT code (and for some runs version 0.2.0), a plane-wave PAW code, at 420 eV, with one mean-value k-point in each supercell. In every functional the cell is held at r²SCAN's lattice, and the host's sites and the distances between them are r²SCAN's. At each charge r²SCAN relaxed many starts in the small cell (sites, bonds made or broken, spins and random moves), and the best of those in the main cell. HSE06 then relaxed the best few at the charges that might be stable, with further starts where a carrier might settle on one atom. Charged cells have Kumagai and Oba's correction (Phys. Rev. B 89, 195205), by our own code, with the static permittivity. Band edges are the perfect crystal's in the same functional, a hybrid's from a coarse mesh plus r²SCAN's change to a fine one, and they aren't shifted to the measured gap. As a check of the size, r²SCAN's lowest structures were relaxed again in the large cell. There is no spin–orbit coupling, dispersion term or vibrational energy. Each run's spin is collinear and fixed. Open shells with no net spin were tried only on dangling bonds in a covalent crystal, or where some moments had turned over by themselves. Holes on separate anions were mostly tried only with parallel spins, so their net spin is undecided.", "known_error": "Against 60 measured levels of pairs, most of them in Si and none a deep one in an oxide, this method's HSE06 missed by 0.09 eV on average and by at most 0.42, so close levels or spins may be in the wrong order, and 14 of the 60 came out metastable or at or beyond a band's edge. Against 18 measured binding energies HSE06 missed by 0.21 eV on average and by at most 0.74, nearly always binding too strongly. Other functionals' values weren't checked against measurements. Levels in wide-gap oxides and nitrides are probably less sure, since they move with the share of exact exchange. The large cell moved about 95% of r²SCAN's levels and bindings by 0.09 eV or less, though it tends to move a layered host's further. Searching 61 defects again, with three times the random moves, found a lower state in HSE06 for 5 of them, by 0.2 to 0.5 eV, and at 7 of 183 stable charges.", "definitions": "The two parts are nearest neighbours of their kinds of site, and an interstitial lies beside its partner or on an atom beside it. A binding energy is the separate parts' energy less the pair's, so it's positive where they attract. At a fixed charge the parts share it in the cheapest way that their counted states allow, which may leave a hole (h⁺) or an electron (e⁻) to the crystal. At a given Fermi level each has its own stable charge, and electrons come and go at that level. A neutral defect is the lowest of its neutral state and its charged ones with their carriers given to the crystal, at the band's edge or self-trapped. Each charge has the lowest sites, shape and spin that were found for it, so a level may join states on unlike sites. Levels are thermodynamic. Stable charges, structures and unlabelled values are HSE06's. A level at or just beyond an edge is of a localised state, and may lie inside the real gap, above all where HSE06's is too narrow. Another functional's values are for the same charges, from its own valence band, and may lie outside its own gap. They're left out where no such state was obtained in it, or its lowest isn't counted. A state isn't counted if a carrier has over 30% of its weight spread on the far half of the atoms, so shallow, hydrogen-like levels are missing, and such a donor or acceptor shows as charged across the gap. Nor is one in which the host breaks down at an extreme charge, by joining its anions with more holes than the parts bring or by further atoms leaving their sites, though most that have a milder charge's shape do count, as do most pairs with v_O at +2. Such states weren't searched in full. A state's energy is its cell's less the perfect cell's, with its electrons exchanged at the valence band's top and no reservoir for its atoms. Its nearest atoms are in Å from its middle. An atom's moment is the spin in its share of the cell, which can be a neighbour's dangling bond's. A small v is a vacancy.", "notes_with_values_in_HSE06_unless_they_name_another_method": ["Some of these results are doubtful; see the notes after them."], "band_gap_eV": {"HSE06": 2.42, "r2SCAN": 1.87}, "binding_energies": {"at_fixed_charge": [{"reaction": "Cl_Se(+1) + v_Zn(0) → Cl_Se–v_Zn(+1)", "binding_eV": {"HSE06": 0.74}}, {"reaction": "Cl_Se(+1) + v_Zn(-2) → Cl_Se–v_Zn(-1)", "binding_eV": {"HSE06": 1.32, "r2SCAN": 1.27, "r2SCAN_in_the_large_cell": 1.27}}], "by_fermi_level_in_HSE06": [{"fermi_level": "the valence band's top", "reaction": "Cl_Se(+1) + v_Zn(+1) + e⁻ → Cl_Se–v_Zn(+1)", "doubt": "Undecided, since in HSE06 it would move by -0.5 eV with the rearranged states that aren't counted.", "binding_eV": {"HSE06": 0.69}}, {"fermi_level": "mid-gap", "reaction": "Cl_Se(+1) + v_Zn(-2) → Cl_Se–v_Zn(-1)", "binding_eV": {"HSE06": 1.32}}, {"fermi_level": "the conduction band's bottom", "reaction": "Cl_Se(+1) + v_Zn(-2) → Cl_Se–v_Zn(-1)", "binding_eV": {"HSE06": 1.32}}], "between_neutral_defects_in_HSE06": {"binding_eV": {"HSE06": 2.81}, "with_their_carriers_in_the_crystal": ["Cl_Se(+1)"]}, "further_apart_in_r2SCAN": {"charge": -1, "about": "Some pairings beyond nearest neighbours, on the nearest pair's kinds of site, each relaxed once at its spin, with no search. A negative energy means that it's bound more strongly.", "pairings": [{"sites_apart_Å": 4.7, "energy_above_the_nearest_pair_eV": {"r2SCAN": 0.57}}]}}, "stable_charges_in_HSE06": [1, -1], "charge_transition_levels": [{"transition": "(+1/-1)", "above_valence_band_eV": {"HSE06": 0.35}, "below_conduction_band_in_HSE06_eV": 2.07}], "levels_of_metastable_charges_between": [{"transition": "(+1/0)", "above_valence_band_eV": {"HSE06": 0.34}, "below_conduction_band_in_HSE06_eV": 2.07}, {"transition": "(0/-1)", "above_valence_band_eV": {"HSE06": 0.35, "r2SCAN": 0.19, "r2SCAN_in_the_large_cell": 0.16}, "below_conduction_band_in_HSE06_eV": 2.07}], "parts_alone": {"Cl_Se": {"stable_charges_in_HSE06": [1], "charge_transition_levels": []}, "v_Zn": {"stable_charges_in_HSE06": [1, 0, -1, -2], "charge_transition_levels": [{"transition": "(+1/0)", "above_valence_band_eV": {"HSE06": 0.05, "r2SCAN": -0.33}, "below_conduction_band_in_HSE06_eV": 2.36}, {"transition": "(0/-1)", "above_valence_band_eV": {"HSE06": 0.6, "r2SCAN": 0.21, "r2SCAN_in_the_large_cell": 0.19}, "below_conduction_band_in_HSE06_eV": 1.82}, {"transition": "(-1/-2)", "above_valence_band_eV": {"HSE06": 0.67, "r2SCAN": 0.47, "r2SCAN_in_the_large_cell": 0.45}, "below_conduction_band_in_HSE06_eV": 1.75}]}}, "states": [{"method": "HSE06", "charge": 1, "stable_for_fermi_levels_eV": [0.0, 0.34], "net_spin_μB": 0, "structure": "One Cl lies on a 4-fold site of Se, with 3 Zn at 2.46 to 2.49 Å. A 4-fold site of Zn is empty, 2.67 Å from the Cl. Of the host's other atoms, these have drawn together: Se–Se from 4.01 to 2.40 Å. Of the host's other atoms, these have drawn apart: Zn–Se from 2.45 to 3.64 Å and Zn–Se from 2.45 to 3.63 Å.", "energy_eV": {"HSE06": 7711.442}, "of_which_Kumagai_Oba_correction_eV": 0.044, "nearest_atoms": ["Cl -0.77 -0.77 0.77", "Se 2.26 -0.09 -1.60", "Se 2.26 1.61 0.10", "Se -0.57 2.09 -2.09", "Zn -2.16 -2.08 -0.78", "Zn -2.16 0.78 2.08", "Zn 0.80 -2.13 2.13"], "next_state_found": {"method": "HSE06", "higher_by_eV": {"HSE06": 0.32}, "net_spin_μB": 2, "structure": "One Cl lies on a 4-fold site of Se, with 3 Zn at 2.47 to 2.48 Å. A 4-fold site of Zn is empty, 2.64 Å from the Cl. Its largest moments, in μB, are 0.43 on Se, 0.42 on Se and 0.38 on Se."}}, {"method": "HSE06", "charge": 0, "stable_for_fermi_levels_eV": null, "net_spin_μB": 1, "structure": "One Cl lies on a 4-fold site of Se, with 3 Zn at 2.47 to 2.48 Å. A 4-fold site of Zn is empty, 2.66 Å from the Cl. Its largest moments, in μB, are 0.54 on Se.", "energy_eV": {"HSE06": 7711.786}, "of_which_Kumagai_Oba_correction_eV": 0}, {"method": "HSE06", "charge": -1, "stable_for_fermi_levels_eV": [0.35, 2.42], "net_spin_μB": 0, "structure": "One Cl lies on a 4-fold site of Se, with 3 Zn at 2.46 to 2.48 Å. A 4-fold site of Zn is empty, 2.68 Å from the Cl.", "energy_eV": {"HSE06": 7712.132}, "of_which_Kumagai_Oba_correction_eV": 0.192, "nearest_atoms": ["Cl 0.77 0.77 0.77", "Se 0.53 -2.08 -2.07", "Se -2.08 -2.07 0.54", "Se -2.08 0.54 -2.07", "Zn 2.10 2.10 -0.81", "Zn -0.82 2.11 2.11", "Zn 2.11 -0.82 2.11"]}], "search": {"charges_tried": [-3, -2, -1, 0, 1, 2, 3], "r2SCAN_relaxations_in_the_small_cell": 348, "r2SCAN_relaxations_in_the_main_cell": 25, "HSE06_relaxations": 9}, "host_crystal": {"lattice": "relaxed in r²SCAN", "primitive_cell_Å": ["2.8330 -2.8330 0.0000", "-2.8330 0.0000 -2.8330", "2.8330 2.8330 0.0000"], "atoms_Å": ["Zn 0.0000 0.0000 0.0000", "Se 1.4165 -1.4165 -1.4165"], "static_permittivity_in_r2SCAN_xx_yy_zz": [9.5, 9.5, 9.5], "supercells": {"small": {"atoms": 64, "nearest_image_Å": 11.3}, "main": {"atoms": 216, "nearest_image_Å": 17.0, "matrix": [[-3, 0, 3], [-3, 0, -3], [-3, -6, -3]], "k_point": [0.23, -0.23, -0.25]}, "large": {"atoms": 440, "nearest_image_Å": 23.7}}}, "notes_on_the_results": {"notes_with_values_in_HSE06_unless_they_name_another_method": ["Cl_Se–v_Zn(+1) has more bonds between the host's anions than at -1, so its further holes may be held by the rearranged host as much as by the defect.", "v_Zn(+1) has more bonds between the host's anions than at -2, so its further holes may be held by the rearranged host as much as by the defect.", "v_Zn(+2) has a state in which atoms of the host have joined or left their sites to take the further holes, which isn't counted. It would lie under the less positive charges for a Fermi level below 0.29 eV."]}, "run_times": ["search of many r²SCAN relaxations, four at a time, in the small cell, 12 runs (63 to 64 atoms): 1,293 to 2,464 s each on 16 vCPUs (AMD EPYC).", "r²SCAN relaxation, in the main cell: 73 s on 32 vCPUs (AMD EPYC).", "r²SCAN relaxation, in the main cell, 26 runs: 6 to 19 s each on one H100.", "HSE06 band edges, in the primitive cell (2 atoms): 11 s on 32 vCPUs (AMD EPYC).", "r²SCAN band edges, in the primitive cell, 2 runs (2 atoms): 5 to 31 s each on 32 vCPUs (AMD EPYC).", "HSE06 relaxation, in the main cell, 10 runs: 16 to 1,340 s each on one H100.", "r²SCAN relaxation, in the large cell, 4 runs: 13 to 45 s each on one H100."]}